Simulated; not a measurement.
{"formula": "GdBiO2S", "space_group": "P3m1", "property": "refractive index and optical absorption", "method": {"name": "r²SCAN by independent particles, moved to HSE06's gap, without excitons, local fields, phonons or spin–orbit coupling", "program": "dft", "known_error": "We have no test on magnets, and in our tests on 54 other crystals with direct gaps over 1.2 eV, it missed the refractive index measured below the gap by 3% on average."}, "notes": ["In a magnet one shift for all transitions is crude, and those within an ion's own shell, which colour many such crystals, are missing. r²SCAN misplaces the f levels of Gd, so the transitions from or to them are unreliable.", "Spin–orbit coupling, which is left out, narrows the band gap by an estimated 0.72 eV, and may move the onsets by as much. A solar cell's efficiency could be far from this one.", "The onsets share the error of HSE06's gap. In our tests on 56 compounds of Tl, Pb or Bi, HSE06 without spin–orbit coupling missed the measured gap by 0.5 eV on average, and was usually too wide.", "The remaining notes are on the crystal's structure and ground state.", "Without spin–orbit coupling, the gap in r²SCAN of a compound of Pb, Bi or Po can be far wider than the real one, as it is in PbTe and Bi₂Te₃.", "With spin–orbit coupling a gap in r²SCAN is usually too narrow, so it needn't be nearer the real one than the gap without.", "r²SCAN can choose the wrong magnetic order, or give one to a crystal that really has none."], "values": {"refractive_index_at_long_wavelengths": 2.56, "electronic_permittivity": 6.54, "refractive_index_at_589_nm": 2.7, "refractive_index_at_589_nm_by_polarisation": {"across c": 2.68, "along c": 2.75}, "birefringence_at_long_wavelengths": 0.059, "birefringence_at_589_nm": 0.068, "abbe_number": 14, "onset_of_direct_absorption_at_1_per_μm_eV": 3.78, "onset_above_band_gap_eV": 0.43, "onset_of_direct_absorption_at_10_per_μm_eV": 3.83, "direct_absorption_at_589_nm_per_μm": 0, "efficiency_of_an_ideal_solar_cell_0.5_μm_thick_by_direct_absorption_percent": 0.3}, "structure": {"cell": {"a": 3.899, "c": 6.771}, "sites": [["Gd", "1a", 0, 0, 0], ["Bi", "1b", "1/3", "2/3", 0.4386], ["O", "1a", 0, 0, 0.3411], ["O", "1b", "1/3", "2/3", 0.0927], ["S", "1c", "2/3", "1/3", 0.7303]], "relaxed_in": "r²SCAN", "starting_structure": "a calculated one from the Open Quantum Materials Database"}, "ground_state": {"method": "r²SCAN", "program": "dft", "energy_above_hull_meV_per_atom": 32, "magnetic_order": "antiferromagnetic"}, "notes_on_the_results": {"notes": ["Every transition is moved up by 0.54 eV, which makes the least direct gap 3.76 eV, as in HSE06. The band gap in HSE06 is 3.35 eV, and without phonons nothing is absorbed between the two.", "The transition across r²SCAN's least direct gap is allowed: its Kane energy 2|p|²/m is 2.20 eV, as a mean over polarisations (0.01 across c and 6.6 along c).", "The polarisations' onsets lie close together: their spread, from where one reaches 1 per μm to where all do, is 0.03 eV.", "Up to 11 eV, the mean ε₂, smoothed by 0.1 eV, has a peak of 13 at 5.5 eV."]}, "run_times": {"this_property": ["HSE06 single point with band energies (10 atoms, 48 k-points, bands at 11 k-points, spin-polarised): 72 s on 16 vCPUs (Intel Xeon).", "r²SCAN single point with independent-particle optics (10 atoms, 288 k-points, 111 bands, k·p interpolation between the k-points, spin-polarised): 1.7 min on 16 vCPUs (Intel Xeon).", "r²SCAN single point with independent-particle optics (10 atoms, 288 k-points, 1 k-point for the optics, 42 empty bands, spin-polarised): 25 s on 16 vCPUs (AMD EPYC).", "Together these used 53 vCPU-minutes."]}}